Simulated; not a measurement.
{"conductor": "TaC (rock salt)", "boundary": "Σ5 (001) twist boundary", "disorientation_deg": 36.9, "series": ["The resistance of grain boundaries in TaC (rock salt): twist on (001)", "The resistance of the Σ5 (001) twist boundary in cubic conductors"], "method": "Landauer transmission at zero bias between two semi-infinite perfect crystals, from plane-wave PAW DFT in our DFT code, in r²SCAN, PBEsol, LAK (the meta-GGA of Lebeda, Aschebrock and Kümmel) and PBEsol+SOC (with spin–orbit coupling), all on one structure. The junction's potential comes from a slab of 220 atoms, with about 15 Å or more of each crystal, k-points that span 57 Å or more, Fermi–Dirac occupations at 300 K and no search for lower electronic states. Each crystal's potential comes from a bulk run of its own. The plane waves fade out smoothly around 390 eV in r²SCAN, 390 eV in PBEsol, 570 eV in LAK and 390 eV in PBEsol+SOC. The conductance per area, G, is averaged over the electrons' energies at 300 K, with the atoms at rest, and is summed over 688 inequivalent k-points in r²SCAN, which the program refined. With G₁ and G₂ the perfect crystals' ballistic conductances, the specific resistance is 1/G − (1/G₁ + 1/G₂)/2, a formula that takes the arriving electrons' directions to be randomised. 1 fΩ m² is 10⁻¹⁵ Ω m². In r²SCAN, PBEsol, LAK and PBEsol+SOC we left out the program's second self-consistent run, at 300 K and on refined k-points.", "structure_found_by": "The clean boundary is flat, ordered and at 0 K. 544 trials on interatomic potentials, ranked by the learned potential PET-MAD, proposed its forms, at the crystal's own composition. r²SCAN relaxed the best in a periodic bicrystal, whose boundaries are about 14 Å apart, and this is the lowest that ended soundly, or the simplest that ties with it. It was then set between two perfect crystals at r²SCAN's lattice, which were held at the offset of that bicrystal's grains, and r²SCAN relaxed the 18 Å between them again, in a slab with about 7 Å or more of each.", "tests": "On 15 ordered grain boundaries in 11 conductors, 25 Å of each crystal in the slab changed the resistance by at most 0.5%. Relaxing a region about 10 Å thicker around each of those boundaries changed its resistance by at most 2%. As a second code, SIESTA with TBtrans repeated 200 of our smaller ordered boundaries in PBEsol, on the same structures and by the same formula. Of those, 95 had a guest, and 183 were drawn at random. It gave no result on 2 more. Our DFT code's whole resistance differed from SIESTA's by a median 1.3%, and by at most 20%.", "lab_check": "We found no usable measurement of the resistance of a boundary or fault in such a compound. On elemental metals' clean boundaries this method missed its lab check, as in earlier studies, since real polycrystals resisted up to several times as much.", "doubts": ["Some of these results are doubtful; see the notes after them."], "results": {"r²SCAN": {"specific_resistance_fOhm_m2": 2.26, "conductance_per_fOhm_m2": 0.3008, "perfect_crystal's_ballistic_conductance_per_fOhm_m2": 0.943, "percent_of_channels_reflected": 68.1, "percent_that_must_reflect_for_want_of_a_channel_at_the_same_wavevector_of_this_cell": 7.0, "program's_estimate_of_the_k_sum's_error_in_the_conductance_percent": 0.7}, "PBEsol": {"specific_resistance_fOhm_m2": 2.14, "conductance_per_fOhm_m2": 0.3122, "perfect_crystal's_ballistic_conductance_per_fOhm_m2": 0.943, "percent_of_channels_reflected": 66.9, "percent_that_must_reflect_for_want_of_a_channel_at_the_same_wavevector_of_this_cell": 8.0, "program's_estimate_of_the_k_sum's_error_in_the_conductance_percent": 0.7}, "LAK": {"specific_resistance_fOhm_m2": 2.27, "conductance_per_fOhm_m2": 0.3007, "perfect_crystal's_ballistic_conductance_per_fOhm_m2": 0.946, "percent_of_channels_reflected": 68.2, "percent_that_must_reflect_for_want_of_a_channel_at_the_same_wavevector_of_this_cell": 8.0, "program's_estimate_of_the_k_sum's_error_in_the_conductance_percent": 0.7}, "PBEsol+SOC": {"specific_resistance_fOhm_m2": 2.14, "conductance_per_fOhm_m2": 0.3122, "perfect_crystal's_ballistic_conductance_per_fOhm_m2": 0.939, "percent_of_channels_reflected": 66.7, "percent_that_must_reflect_for_want_of_a_channel_at_the_same_wavevector_of_this_cell": 8.0, "program's_estimate_of_the_k_sum's_error_in_the_conductance_percent": 0.7}}, "range_across_methods_as_percent_of_their_mean": 5.9, "resistivity_that_one_such_boundary_across_a_line_every_10_nm_would_add_uOhm_cm": {"r²SCAN": 22.6, "PBEsol": 21.4, "LAK": 22.7, "PBEsol+SOC": 21.4}, "copper_calculated_likewise": {"boundary": "Σ5 (210)[001] symmetric tilt boundary", "specific_resistance_fOhm_m2": {"r²SCAN": 0.142, "PBEsol": 0.14, "LAK": 0.146}, "this_boundary's_over_that": {"r²SCAN": 16, "PBEsol": 15, "LAK": 16}}, "the_boundary": {"about": "In r²SCAN, for the clean boundary in the periodic bicrystal. A bond joins unlike atoms within 2.79 Å. An atom is disturbed if its neighbours lie, as a root mean square, over a tenth of the shortest bond from their places in either grain.", "lattice_constants_A": [4.462, 4.462, 4.462], "energy_J_m2": 2.269, "excess_volume_A3_per_A2": 0.6, "repeat's_area_A2": 49.8, "the_boundary's_plane_is": "no mirror or glide plane", "disturbed_atoms_per_nm2": 40.2, "net_bonds_missing_per_nm2": 16.1, "shortest_distances_A": {"bicrystal": {"C–C": 3.02, "C–Ta": 2.1, "Ta–Ta": 3.03}, "bulk": {"C–C": 3.16, "C–Ta": 2.23, "Ta–Ta": 3.16}}}, "its_electrons": {"method": "r²SCAN", "percent_reflected_at_0.15_eV_below_the_Fermi_level_at_it_and_0.15_eV_above": [66, 68, 68], "least_and_most_Bader_charge_e": {"between_the_crystals": {"C": [-2.04, -1.83], "Ta": [1.85, 2.03]}, "in_the_lower_crystal": {"C": -2.01, "Ta": 2.01}}}, "structure": {"repeat_in_the_plane_A": [[7.0548, 0.0, 0.0], [0.0, 7.0548, 0.0]], "lower_crystal": {"fills_the_heights_below_A": 4.764, "vectors_A": [[-1.411, 2.8219, 0.0], [-2.8219, -1.411, 0.0], [2.1165, -0.7055, 2.2309]], "atoms_A": [["Ta", 3.88, 4.586, 5.879], ["C", 6.702, 5.997, 8.11]]}, "atoms_between_A": [["C", 4.586, 6.701, 5.877], ["C", 1.761, 5.295, 5.877], ["C", 5.998, 3.883, 5.877], ["C", 3.174, 2.471, 5.834], ["C", 0.349, 1.058, 5.877], ["Ta", 3.871, 4.579, 5.896], ["Ta", 1.065, 3.168, 5.896], ["Ta", 5.281, 1.773, 5.896], ["Ta", 2.476, 0.363, 5.896], ["Ta", 6.701, 5.998, 5.879], ["Ta", 3.172, 2.472, 8.015], ["C", 2.465, 0.351, 8.107], ["C", 5.293, 1.765, 8.107], ["C", 1.051, 3.179, 8.108], ["C", 6.699, 6.0, 8.126], ["C", 3.879, 4.593, 8.108], ["Ta", 4.582, 6.72, 8.138], ["Ta", 1.762, 5.279, 8.138], ["Ta", 5.978, 3.882, 8.138], ["Ta", 0.365, 1.062, 8.138], ["Ta", 3.844, 4.54, 10.315], ["Ta", 2.498, 0.407, 10.314], ["C", 3.171, 2.474, 10.334], ["Ta", 1.105, 3.147, 10.314], ["Ta", 5.237, 1.8, 10.314], ["C", 0.348, 1.057, 10.367], ["C", 1.754, 5.296, 10.367], ["C", 4.587, 6.706, 10.367], ["Ta", 6.698, 6.001, 10.366], ["C", 5.993, 3.89, 10.368], ["Ta", 0.414, 1.088, 12.478], ["Ta", 1.782, 5.231, 12.479], ["Ta", 4.556, 6.775, 12.479], ["Ta", 5.925, 3.862, 12.479], ["C", 5.267, 1.791, 12.567], ["C", 3.853, 4.573, 12.567], ["C", 2.486, 0.377, 12.568], ["C", 1.071, 3.159, 12.569], ["C", 6.696, 6.003, 12.769], ["Ta", 3.169, 2.477, 13.048], ["Ta", 6.69, 6.01, 14.931], ["C", 3.161, 2.483, 15.209], ["C", 0.317, 3.913, 15.41], ["C", 4.59, 5.327, 15.41], ["C", 1.732, 6.695, 15.411], ["C", 6.004, 1.054, 15.412], ["Ta", 1.02, 1.712, 15.499], ["Ta", 3.933, 0.343, 15.499], ["Ta", 2.389, 4.624, 15.5], ["Ta", 5.301, 3.256, 15.5], ["C", 1.048, 1.78, 17.611], ["Ta", 3.159, 2.485, 17.612], ["C", 2.454, 4.596, 17.611], ["C", 3.864, 0.374, 17.611], ["C", 5.27, 3.19, 17.611], ["Ta", 6.013, 1.024, 17.664], ["Ta", 0.305, 3.947, 17.664], ["C", 6.687, 6.013, 17.645], ["Ta", 4.62, 5.339, 17.664], ["Ta", 1.698, 6.685, 17.664], ["Ta", 5.275, 3.207, 19.841], ["Ta", 1.04, 1.765, 19.841], ["Ta", 2.437, 4.604, 19.841], ["Ta", 3.878, 0.369, 19.841], ["C", 1.751, 6.721, 19.871], ["C", 3.158, 2.486, 19.852], ["C", 0.337, 3.893, 19.871], ["C", 5.978, 1.08, 19.871], ["C", 4.564, 5.307, 19.871], ["Ta", 6.685, 6.014, 19.963], ["C", 1.042, 1.785, 22.101], ["C", 6.684, 6.015, 22.145], ["C", 5.271, 3.19, 22.101], ["C", 3.859, 0.373, 22.101], ["C", 2.454, 4.603, 22.101], ["Ta", 1.737, 6.713, 22.083], ["Ta", 0.326, 3.907, 22.083], ["Ta", 5.986, 1.068, 22.083], ["Ta", 4.576, 5.318, 22.083], ["Ta", 3.156, 2.488, 22.099]], "upper_crystal": {"fills_the_heights_above_A": 23.215, "vectors_A": [[-2.8219, 1.411, 0.0], [-1.411, -2.8219, 0.0], [2.1165, 0.7055, 2.2309]], "atoms_A": [["Ta", 6.682, 6.017, 19.868], ["C", 8.093, 8.838, 22.099]]}}, "notes_on_the_results": {"doubts": ["In the transmission's longer slab r²SCAN leaves a force of 0.48 eV/Å on a relaxed atom."]}, "run_times": ["r²SCAN relaxation between two leads, in our DFT code (140 atoms): 347 s on 32 vCPUs (AMD EPYC 9755).", "r²SCAN transmission in our DFT code (220 atoms): 3,871 s on 32 vCPUs (AMD EPYC 9755).", "PBEsol transmission in our DFT code (220 atoms): 3,748 s on 32 vCPUs (AMD EPYC 9755).", "LAK transmission in our DFT code, in which at least one calculation stopped for want of memory: 162 s on 32 vCPUs (Intel Xeon).", "LAK transmission in our DFT code (220 atoms): 478 s on one H100.", "PBEsol+SOC transmission in our DFT code (220 atoms): 1,710 s on one H100."]}